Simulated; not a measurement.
{"film": "amorphous In–Zn oxide (In:Zn = 2:1)", "defect": "an oxygen vacancy", "method": "Plane-wave PAW DFT in VASP 6.6.1, with the potentials In_d, Ga_d_GW, Zn, O and H, at 450 eV, in a periodic amorphous cell of about 72 metal atoms, made self-consistent at the one k-point (¼, ¼, ¼). Each run begins with a rough one in PBEsol, which in a charged cell gives a BRMIX warning, as it starts from neutral atoms. Every run is a single point at a structure that r²SCAN relaxed in our DFT code, in a cell that a learned potential had quenched. A defect's structure is a minimum from a search about one site. It needn't be the lowest there, nor its charge the stable one. The cell has one defect for about 100 O, and a uniform background cancels any charge. Its O are matched to the perfect film's by the least movement, which also names any vacant site, and a distance from the defect is from the nearest of that site and its H. r²SCAN and LAK are meta-GGAs, and HSE06 is a screened hybrid. A quadrupole coupling, as NMR sees it, is C_Q = eQV_zz/h, where V_zz is the largest principal value in size of the electric field gradient at the nucleus, with the atoms at rest and no spin. η is that tensor's asymmetry, from 0 to 1, and near 1 the sign of C_Q means little. Q is 2.85783 for ²H, −25.58 for ¹⁷O, 772 for ¹¹⁵In, 107 for ⁷¹Ga and 122 for ⁶⁷Zn, in mb (Pyykkö, Mol. Phys. 116, 1328, 2018), the last good to 8%. The cores are frozen, so their polarisation is left out. The atoms described are any H, any hydroxyl's O, the nearest metal to any H on metal and, where electrons are trapped, the nearby metal or pair of metals whose spheres gain most s electrons in r²SCAN. Beside an H, those must also match the metals that hold the electrons in our DFT code. If that leaves no O or no metal, the most changed one is added, which is that within 4 Å whose 1s level the defect moves most, up or down. In, Ga and Zn count as bonded to O within 2.65, 2.35 and 2.5 Å, and to H within 2.45, 2.2 and 2.25, and H to O within 1.3.", "film's_making": "The film is modelled by 8 cubic, periodic and stoichiometric cells of 168 atoms, with no surface and no hydrogen of their own. A learned potential cooled each from a melt, at 30 K/ps from 1,900 to 700 K, at no pressure. Most compositions were cooled more slowly, but those like this one then tend to crystallise. r²SCAN relaxed the cells to zero pressure, though a cube keeps a shear stress of about 1 GPa, and aged them: it put a vacancy (neutral, and +2) or a proton at each O, or a hydride beside each metal atom, relaxed, undid that and relaxed again, and kept any form that was over 0.04 eV lower with no O–O or metal–metal bond. A wider search can still find lower ones. A sputtered or ALD film isn't made so, and its structure may differ.", "known_errors": "Against PySCF's r²SCAN with all electrons in 11 small molecules, the gradients at In, Ga and Zn were on average 10 to 12% too small with the usual potentials, and 2 to 4% with semicore ones, which free the next s and p shells. With either they were about 4% too small at O, and 3% too large at H. In four cells of amorphous InGaZnO₄, semicore potentials raised In's by 10%, Ga's by 9% and Zn's by 4%. No value here is corrected for that. In five defects' cells with the usual potentials, a cutoff of 600 eV or four k-points moved an element's in r²SCAN by under 1% on average. No larger cell was tried, and no second code has repeated a film.", "lab_check": "Against seven measured couplings of Zn, Ga and O in crystalline oxides and hydroxides, r²SCAN's median miss was 20%, which misses our bar of 15%, LAK's 20% and HSE06's 18%. r²SCAN's were 20 to 26% too small at three Ga, 43% at the one Zn, and up to 17% too large at three O. With semicore potentials, which we tried afterwards, its median miss was 18%. We found none at In or H, or in a film.", "series": "Quadrupole couplings: oxygen vacancies in amorphous In–Zn oxide (In:Zn = 2:1)", "cell": {"name": "cell 7, site 78", "atoms_with_no_defect": "In48 Zn24 O96", "side_Å": 13.01, "film's_density_g/cm³": 6.48}, "charge": "+2", "metals_about_the_vacant_site_in_the_perfect_film": "In3Zn", "atoms_within_4_Å_of_the_defect_or_described_below,_by_their_numbers_in_this_cell,_xyz_in_Å": "the vacant site: 0.00 0.00 0.00; In 7: -1.67 -0.76 -1.32; O 117: 0.23 -1.03 -2.07; Zn 60: 0.42 -0.68 2.24; O 135: -0.88 0.77 2.31; In 5: 2.13 -1.46 -0.90; O 105: 0.92 2.56 0.53; In 32: 1.21 2.04 -1.44; O 128: 1.90 -1.62 1.22; O 150: 2.56 0.53 -1.06; O 98: -2.89 -0.90 0.31; In 29: -0.94 2.61 1.26; O 94: -0.93 -2.11 2.54; O 153: -2.37 1.04 -2.29; O 109: -1.49 -3.03 -0.94; Zn 65: -1.34 -3.30 1.01; O 77: -2.89 2.38 0.63; O 147: -1.10 3.36 -1.65; O 142: 0.79 1.77 -3.41; In 31: -3.54 0.61 1.61; O 103: 1.99 -0.05 3.42", "about_this_form": ["The film doesn't go back once this defect is undone, so its changes include a lasting rearrangement."], "nuclei": [{"nucleus": "¹⁷O of atom 142", "is": "the most changed O within 4 Å", "neighbours_(and_how_many_O_each_metal_has)": "Zn at 2.01 Å (4 O), In at 2.03 Å (4 O), In at 2.17 Å (6 O), In at 2.23 Å (6 O)", "from_the_defect_Å": 3.92, "in_the_perfect_film": "In at 2.02 Å (5 O), In at 2.10 Å (6 O), In at 2.13 Å (6 O)", "moved_from_there_Å": 0.54, "in_the_perfect_film_in_r²SCAN": {"C_Q_MHz": 4.17, "η": 0.78}, "C_Q_MHz": {"r²SCAN": -3.26, "LAK": -3.09, "HSE06": -3.4}, "η": {"r²SCAN": 0.19, "LAK": 0.18, "HSE06": 0.18}}, {"nucleus": "¹¹⁵In of atom 7", "is": "the most changed metal within 4 Å", "neighbours": "O at 2.05, 2.05, 2.12, 2.16 and 2.31 Å; nearest metal Zn at 2.89 Å", "from_the_defect_Å": 2.26, "in_the_perfect_film": "O at 2.12, 2.15, 2.17, 2.18, 2.24 and 2.34 Å; nearest metal In at 2.96 Å", "moved_from_there_Å": 0.11, "in_the_perfect_film_in_r²SCAN": {"C_Q_MHz": 176, "η": 0.55}, "C_Q_MHz": {"r²SCAN": -252, "LAK": -249, "HSE06": -268}, "η": {"r²SCAN": 0.52, "LAK": 0.51, "HSE06": 0.53}}], "other_atoms_within_4_Å": {"columns": "the atom (and its neighbours), its distance from the defect in Å, C_Q in MHz in the perfect film in r²SCAN, the same here in r²SCAN, LAK and HSE06, and η here in r²SCAN", "rows": ["O 117 (In4) 2.32 1.60 -2.17 -2.02 -2.28 0.81", "Zn 60 (4 O, was 5 O) 2.38 -12.6 30.3 30.9 30.6 0.27", "O 135 (InZn2, was In2Zn2) 2.59 -1.64 3.57 3.35 3.71 0.16", "In 5 (5 O) 2.73 196 -306 -305 -322 0.07", "O 105 (In2Zn) 2.77 -2.93 3.38 3.15 3.52 0.55", "In 32 (4 O, was 5 O) 2.78 -212 -264 -262 -281 0.50", "O 128 (In3Zn) 2.78 2.23 0.70 0.71 0.72 0.84", "O 150 (In3) 2.82 3.00 4.19 3.90 4.42 0.26", "O 98 (In3) 3.04 5.69 5.92 5.57 6.20 0.13", "In 29 (4 O) 3.04 -352 -284 -283 -301 0.83", "O 94 (InZn3) 3.43 2.43 1.98 1.83 2.07 0.59", "O 153 (In2Zn2) 3.45 -1.91 -2.61 -2.51 -2.78 0.53", "O 109 (In3Zn2, was In2Zn2) 3.51 -1.73 2.82 2.72 2.90 0.95", "Zn 65 (4 O) 3.71 22.3 20.6 21.1 20.9 0.45", "O 77 (In2Zn2) 3.80 -2.36 2.74 2.51 2.92 0.76", "O 147 (InZn2) 3.90 -2.05 2.21 2.05 2.36 0.90", "In 31 (5 O, was 6 O) 3.94 218 259 257 270 0.44", "O 103 (In2Zn2) 3.96 -4.46 -3.97 -3.72 -4.21 0.25"]}, "run_times": ["r²SCAN ground state, with core levels and field gradients, in VASP, 2 runs (167 to 168 atoms): 639 to 757 s each on 16 vCPUs (AMD EPYC).", "LAK ground state, with core levels and field gradients, in VASP (167 atoms): 684 s on 16 vCPUs (AMD EPYC).", "HSE06 ground state, with core levels and field gradients, in VASP (167 atoms): 2,258 s on 16 vCPUs (Intel Xeon)."]}